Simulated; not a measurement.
{"material": "Hf0.5Zr0.5O2 with Sc on 12.5% of the cation sites and compensating vacancies on 3.12% of the O sites, as a (111) film at -2% biaxial strain", "series": ["Hf0.5Zr0.5O2 with 2n Sc on cation sites and n anion vacancies, in a cell of 32 formula units, as a (111) film at -2% strain: the number n changes", "Hf0.5Zr0.5O2 with 4 X on cation sites and 2 anion vacancies, in a cell of 32 formula units, as a (111) film at -2% strain: the element X changes", "Hf0.5Zr0.5O2 with 4 Sc on cation sites and 2 anion vacancies, in a cell of 32 formula units, as a (111) film: the strain changes", "Fluorite oxides with 4 Sc on cation sites and 2 anion vacancies, in a cell of 32 formula units, as a (111) film at -2% strain: the host changes"], "method": "Plane-wave PAW DFT in our DFT code, with static nuclei, in a neutral periodic cell of 32 formula units, Hf14Zr14Sc4O62. Structures were searched with the learned potential PET-MAD, which also proposed the steps, and relaxed on r²SCAN+rVV10's forces at the k-point (¼, ¼, ¼). Values in r²SCAN, PBEsol and LDA are each relaxed again in that functional, on its own lattice, and HSE06's are single points on the r²SCAN+rVV10 structures. Energies, gaps and charges are taken on four k-points that include Γ, after a search for lower electronic states, which also tries spin in the main method, and in the others if the gap is narrow. A gap is between the last filled and the first empty level there, a defect's included. The smooth cutoff is centred at 570 eV, or 510 eV in HSE06. The film is a bulk cell with no surfaces, whose plane is held at this strain from the same composition's stress-free polar phase (positive is tensile). It can stretch and shear out of that plane. The polar phase's long axis is a, its polar and spacer layers alternate along b, and its polar axis is c. Space groups are those of the pure oxides. The starting state was tested for a plateau by relaxing its atoms further, towards 0.001 eV/Å, and then its cell if they moved, and any fall of over 0.5 meV per formula unit was kept. The reversed states and any minimum on a route weren't tested so. The cations are in one fixed quasi-random arrangement. VASP 6.6.1 repeated the r²SCAN+rVV10 points at (¼, ¼, ¼) and 600 eV. Coordinations are Hoppe's effective ones, with their weighted bond lengths. The dopants' and vacancies' sites aren't searched again in the reversed state, so it can differ in energy. Uniform reversal is a climbing elastic band on which the rows of anions along c are held in step, as is the ions' net shift along a and b. The atoms are otherwise free. A barrier is its top over the starting state. That top wasn't tested for a second unstable direction, so a lower way may lie beside it. The polarisation is half the charge that a reversal moves along c, by Berry phases. Those phases, and the images' and the reversed state's energies, are at (¼, ¼, ¼). The steepest slope is the field along c at which the band's own path would run downhill throughout. Nothing is relaxed in a field, so it only estimates the intrinsic coercive field. Real films switch by nuclei and moving walls, at lower fields. The free path holds no atoms, and its barrier depends on the cell's size. It was searched with PET-MAD, on which its way between the saddles rests. The other methods have only the saddle that is highest in the main one.", "known_errors": ["The checks against measurements give mean differences, for r²SCAN+rVV10 unless another method is named. Our marks were set beforehand. A value's is in brackets, and changes between compositions or stresses have to be within 50% of their size, with 80% going the right way.", "The polarisation by the tetragonal route, against spontaneous ones inferred from Y-doped HfO2 films: 12% off on 3 values (mark 20%). This met our marks.", "That polarisation, against √3 times the remanent one of (111) HfO2 films with Ce, Y or Zr: 2.1 times as large on 5 values (mark 20%); the changes are 46% off; 2 of 2 go the right way. This missed our marks. A remanent value counts only the part of a film that is polar and switches.", "The steepest slope of a uniform reversal's energy against its polarisation, on the route where it's least, against the coercive fields along c of (111) HfO2 films with Ce, Y or Zr: 7.7 times as large on 5 values (mark 50%). This missed our marks. Films switch by nuclei and moving walls.", "Barriers have no measured values. Other dopants weren't checked, nor the effects of vacancies or strain.", "VASP's r²SCAN+rVV10 differs by 4% on 22 barriers (of 74 meV per formula unit on average).", "In undoped crystals, on 24 barriers (of 106 meV per formula unit on average), the differences from the RPA are 5% for r²SCAN+rVV10, 7% for r²SCAN, 5% for PBEsol, 9% for LDA and 12% for HSE06.", "The free path is searched twice, the second time harder, and the lower sound one is kept. ", "Our DFT code warns that the Berry phases' mesh is coarse, but 2×2×4 k-points changed 15 polarisations by 0.3% at most.", "Another quasi-random arrangement of the dopants changed 48 uniform barriers by 11% on average, and 37 meV per formula unit at most."], "doubts": ["Some of these results are doubtful; see the notes after them."], "starting_state": {"r²SCAN+rVV10": {"a_b_c_A": [5.161, 5.026, 5.066], "angles_deg": [88.1, 88.5, 88.5], "volume_per_cation_site_A3": 32.81, "by_element": {"Sc": {"coordination": 6.3, "bond_A": 2.132, "bader_charge_e": 2.12}, "Hf": {"coordination": 6.6, "bond_A": 2.114, "bader_charge_e": 2.72}, "Zr": {"coordination": 6.6, "bond_A": 2.137, "bader_charge_e": 2.68}, "O": {"coordination": 3.5, "bond_A": 2.127, "bader_charge_e": -1.36}}, "mean_anion_shifts_from_fluorite_A": {"tetragonal_along_a": 0.275, "polar_along_c": 0.192, "antipolar_along_c": 0.182}, "mean_stress_in_the_plane_GPa": -5.8}, "gap_eV": {"r²SCAN+rVV10": 4.16, "HSE06": 5.32}}, "uniform_reversal": {"by the tetragonal structure": {"motion": "The threefold oxygens go back through their fluorite sites, and the same layers end polar.", "barrier_meV_per_formula_unit": {"r²SCAN+rVV10": 20.7, "r²SCAN": 19.0, "PBEsol": 17.1, "HSE06": 14.7, "r²SCAN+rVV10 in VASP": 21.8}, "polarisation_uC_per_cm2": {"r²SCAN+rVV10": 41.2, "r²SCAN": 40.4, "PBEsol": 41.5}, "steepest_slope_as_a_field_there_and_back_MV_per_cm": {"r²SCAN+rVV10": [5.0, 3.7], "r²SCAN": [4.2, 3.5], "PBEsol": [4.4, 3.3]}, "reversed_state's_energy_meV_per_formula_unit": {"r²SCAN+rVV10": 11.9, "r²SCAN": 10.8, "PBEsol": 10.8}, "r²SCAN+rVV10": {"tetragonal_minimum": "yes", "note": "A structure on the way lies below both polar states, so they're only metastable against it.", "polarisation_normal_to_the_film_uC_per_cm2": 24.5, "anions'_mean_travel_against_the_cations_A": 0.441, "effective_charge_of_an_anion_over_that_travel_e": -1.97, "images": {"charge_switched_uC_per_cm2": [0.0, 4.4, 9.2, 13.4, 19.9, 25.4, 29.8, 38.3, 48.4, 57.5, 64.5, 74.8, 82.4], "energy_meV_per_formula_unit": [0.0, 1.4, 3.7, 4.2, 1.9, -1.7, -3.7, 1.8, 12.0, 19.1, 20.8, 15.9, 11.9], "largest_force_left_eV_per_A": 0.03}}, "top": {"r²SCAN+rVV10": {"a_b_c_A": [5.191, 5.039, 5.055], "angles_deg": [88.1, 88.3, 88.1], "volume_per_cation_site_A3": 33.01, "by_element": {"Sc": {"coordination": 5.9, "bond_A": 2.105, "bader_charge_e": 2.11}, "Hf": {"coordination": 6.5, "bond_A": 2.116, "bader_charge_e": 2.73}, "Zr": {"coordination": 6.5, "bond_A": 2.13, "bader_charge_e": 2.68}, "O": {"coordination": 3.4, "bond_A": 2.123, "bader_charge_e": -1.36}}, "mean_anion_shifts_from_fluorite_A": {"tetragonal_along_a": 0.277, "polar_along_c": -0.148, "antipolar_along_c": -0.138}, "mean_stress_in_the_plane_GPa": -5.2}, "gap_eV": {"r²SCAN+rVV10": 4.2, "HSE06": 5.35}}}, "with the layers changing roles": {"motion": "The spacer layers turn polar as the polar ones turn into spacers. Halfway is the Pbcn structure, or the tetragonal one where the antipolar shift vanishes.", "no_band_to_a_reversed_state": "In r²SCAN+rVV10 the reversed state relaxed to a structure nearer to the tetragonal phase. It ended 0.21 Å rms from the pure tetragonal phase, with 0 atoms over 0.7 Å from its sites, and 13% of the way to the antipolar phase."}, "across the cation planes": {"motion": "The threefold oxygens go on through a plane of cations, by the Pbcm structure. That moves charge the opposite way to the other two routes.", "no_band_to_a_reversed_state": "In r²SCAN+rVV10 the reversed state relaxed to a structure nearer to the tetragonal phase. It ended 0.31 Å rms from the pure tetragonal phase, with 0 atoms over 0.7 Å from its sites, and 15% of the way to the antipolar phase."}}, "lowest_free_path_found": {"search": "PET-MAD relaxed 6 paths, towards 1 reversed state. The one that was kept, by its r²SCAN+rVV10 top, began as the route by the tetragonal structure, taken as a moving front. It has 1 high summit in PET-MAD, of which r²SCAN+rVV10 refined 1.", "barrier_meV_per_formula_unit": {"r²SCAN+rVV10": 14.8, "r²SCAN": 13.7, "PBEsol": 12.0, "r²SCAN+rVV10 in VASP": 15.4}, "PET-MAD": {"deepest_well_on_the_way_under_both_polar_states_meV_per_formula_unit": 6}, "r²SCAN+rVV10": {"barrier_eV_per_cell": 0.47, "barrier_over_the_lowest_uniform_one": 0.71, "rows_of_oxygen_at_the_top": {"under a fifth of the way": 0, "on their way": 4, "over four fifths of the way": 4}}, "top": {"r²SCAN+rVV10": {"a_b_c_A": [5.181, 5.035, 5.06], "angles_deg": [88.1, 88.3, 88.2], "volume_per_cation_site_A3": 32.95, "by_element": {"Sc": {"coordination": 6.0, "bond_A": 2.11, "bader_charge_e": 2.11}, "Hf": {"coordination": 6.6, "bond_A": 2.123, "bader_charge_e": 2.73}, "Zr": {"coordination": 6.5, "bond_A": 2.129, "bader_charge_e": 2.68}, "O": {"coordination": 3.4, "bond_A": 2.126, "bader_charge_e": -1.36}}, "mean_anion_shifts_from_fluorite_A": {"tetragonal_along_a": 0.279, "polar_along_c": -0.168, "antipolar_along_c": -0.155}, "mean_stress_in_the_plane_GPa": -5.2}, "gap_eV": {"r²SCAN+rVV10": 4.23, "HSE06": 5.38}}}, "changes": {"from": "Hf0.5Zr0.5O2 with Sc on 12.5% of the cation sites and compensating vacancies on 3.12% of the O sites, as a (111) film at 0% biaxial strain", "the barrier to uniform reversal by the tetragonal structure, in meV per formula unit": {"r²SCAN+rVV10": -5.7, "r²SCAN": -8.7, "PBEsol": -7.6, "HSE06": -11.4, "methods_agree_on_the_sign": "yes among these, but there is no value in LDA"}, "the barrier on the lowest free path found, in meV per formula unit": {"r²SCAN+rVV10": -6.9, "r²SCAN": -9.9, "PBEsol": -7.9, "methods_agree_on_the_sign": "yes among these, but there is no value in LDA"}, "the polarisation that reverses by the tetragonal structure, in μC/cm²": {"r²SCAN+rVV10": -0.4, "r²SCAN": -0.2, "PBEsol": -0.8, "methods_agree_on_the_sign": "too close to tell among these, but there is no value in LDA"}}, "r²SCAN+rVV10_structure_at_the_top_by_the_tetragonal_structure": {"cell_A": [[10.379, 0.19, 0.145], [0.156, 10.076, 0.145], [0.156, 0.19, 10.108]], "fractional_positions": {"Sc": "0.9806 0.0079 0.0273; 0.2600 0.5172 0.2908; 0.4920 0.5022 0.5140; 0.5063 0.7316 0.7460", "Hf": "0.9871 0.0139 0.5230; 0.0067 0.2503 0.7715; 0.9864 0.5097 0.5224; 0.0139 0.7459 0.2733; 0.2418 0.2545 0.5162; 0.2403 0.7387 0.5278; 0.5094 0.2466 0.2818; 0.4910 0.2449 0.7578; 0.5165 0.5154 0.0019; 0.5073 0.7328 0.2702; 0.7613 0.0171 0.7787; 0.7328 0.2544 0.0289; 0.7370 0.2529 0.5312; 0.7395 0.7624 0.0224", "Zr": "0.0149 0.2479 0.2679; 0.9883 0.5092 0.0303; 0.0174 0.7450 0.7811; 0.2621 0.0062 0.2716; 0.2435 0.9997 0.7532; 0.2324 0.2192 0.0027; 0.2686 0.5054 0.7796; 0.2413 0.7375 0.0336; 0.5058 0.0153 0.0297; 0.4949 0.9958 0.5137; 0.7679 0.0145 0.2813; 0.7633 0.5136 0.2783; 0.7671 0.5229 0.7762; 0.7436 0.7562 0.5253", "O": "0.1351 0.1029 0.1399; 0.1122 0.1114 0.3899; 0.1351 0.1181 0.6349; 0.1042 0.1066 0.8893; 0.1029 0.3523 0.1046; 0.1680 0.3537 0.3593; 0.0788 0.3552 0.6078; 0.1714 0.3379 0.8477; 0.1374 0.6062 0.1562; 0.1132 0.6184 0.4067; 0.1401 0.6106 0.6530; 0.1201 0.6055 0.9040; 0.0805 0.8483 0.1104; 0.1736 0.8516 0.3642; 0.0909 0.8665 0.6246; 0.1868 0.8404 0.8618; 0.3834 0.1589 0.1425; 0.3605 0.1333 0.3959; 0.3868 0.1242 0.6445; 0.3595 0.0855 0.8923; 0.4086 0.3924 0.3669; 0.3382 0.3763 0.6314; 0.4038 0.3775 0.8978; 0.3924 0.6118 0.1448; 0.3629 0.6456 0.3958; 0.3869 0.6214 0.6426; 0.3734 0.6386 0.8936; 0.3380 0.8958 0.1003; 0.4227 0.8982 0.3554; 0.3452 0.8766 0.6248; 0.6346 0.1135 0.1530; 0.6153 0.1207 0.4070; 0.6359 0.1197 0.6565; 0.5989 0.1547 0.9066; 0.5666 0.3594 0.1235; 0.6674 0.3571 0.3665; 0.5837 0.3592 0.6254; 0.6627 0.3971 0.8909; 0.6447 0.6147 0.1384; 0.6142 0.6162 0.3935; 0.6424 0.6179 0.6426; 0.6221 0.6469 0.8906; 0.5802 0.8524 0.1235; 0.6640 0.8647 0.3714; 0.5913 0.8626 0.6253; 0.6380 0.9020 0.8894; 0.8843 0.1500 0.1459; 0.8634 0.1467 0.3985; 0.8886 0.1474 0.6450; 0.8500 0.1525 0.8921; 0.8316 0.4028 0.1144; 0.9243 0.4058 0.3598; 0.8277 0.4070 0.6131; 0.9258 0.4076 0.8618; 0.8899 0.6487 0.1455; 0.8621 0.6443 0.3937; 0.8965 0.6508 0.6444; 0.8668 0.6473 0.8976; 0.8254 0.9065 0.1184; 0.9231 0.9008 0.3681; 0.8300 0.9110 0.6142; 0.9119 0.8986 0.8649"}}, "notes_on_the_results": {"doubts": ["The cell that is listed as the polar phase is strongly distorted, and lies 32% of the way to the tetragonal phase. The other energies count from it.", "In LDA, the reversed state of the route by the tetragonal structure relaxed to a structure nearer to the tetragonal phase. It ended 0.19 Å rms from the pure tetragonal phase, with 0 atoms over 0.7 Å from its sites, and 13% of the way to the antipolar phase.", "In LDA no saddle was found near the free path's top, so it has no value there.", "The structure found as the free path's top lies no higher than an end of its path in HSE06 (9.9 meV per formula unit), so it's no top there, and isn't given as a barrier."]}, "run_times": ["tighter r²SCAN+rVV10 relaxations of the phases in our DFT code, 5 runs (94 atoms): 72 to 97 s each on 8 vCPUs (AMD EPYC 9755, Intel Xeon).", "one route's r²SCAN+rVV10 relaxations and elastic bands in our DFT code, with starts and steps from PET-MAD, 3 runs (94 atoms): 385 to 1,133 s each on 8 vCPUs (AMD EPYC 9755).", "a search for paths with PET-MAD, and its r²SCAN+rVV10 saddles in our DFT code, 2 runs (94 atoms): 245 to 284 s each on 16 vCPUs (AMD EPYC 9755).", "r²SCAN+rVV10 single points in our DFT code, with a search for lower electronic states and Bader charges (94 atoms): 1,557 s on 8 vCPUs (AMD EPYC 9755).", "the phases, bands and saddle relaxed again in r²SCAN, in our DFT code, with steps from PET-MAD (94 atoms): 1,167 s on 8 vCPUs (AMD EPYC 9755).", "tighter r²SCAN relaxations of the phases in our DFT code (94 atoms): 260 s on 8 vCPUs (AMD EPYC 9755).", "r²SCAN single points in our DFT code, with a search for lower electronic states (94 atoms): 588 s on 8 vCPUs (AMD EPYC 9755).", "the phases, bands and saddle relaxed again in PBEsol, in our DFT code, with steps from PET-MAD (94 atoms): 662 s on 8 vCPUs (AMD EPYC 9755).", "tighter PBEsol relaxations of the phases in our DFT code (94 atoms): 155 s on 8 vCPUs (AMD EPYC 9755).", "PBEsol single points in our DFT code, with a search for lower electronic states (94 atoms): 149 s on 8 vCPUs (AMD EPYC 9755).", "the phases, bands and saddle relaxed again in LDA, in our DFT code, with steps from PET-MAD (94 atoms): 611 s on 8 vCPUs (AMD EPYC 9755).", "tighter LDA relaxations of the phases in our DFT code (94 atoms): 149 s on 8 vCPUs (AMD EPYC 9755).", "LDA single points in our DFT code, with a search for lower electronic states (94 atoms): 84 s on 8 vCPUs (AMD EPYC 9755).", "HSE06 single points in our DFT code, with a search for lower electronic states, 2 runs (94 atoms): 14 to 50 s each on one H100.", "r²SCAN+rVV10 single points in our DFT code, with a search for lower electronic states and Berry phases (94 atoms): 712 s on 8 vCPUs (AMD EPYC 9755).", "r²SCAN single points in our DFT code, with a search for lower electronic states and Berry phases (94 atoms): 755 s on 8 vCPUs (AMD EPYC 9755).", "PBEsol single points in our DFT code, with a search for lower electronic states and Berry phases (94 atoms): 173 s on 8 vCPUs (AMD EPYC 9755)."]}